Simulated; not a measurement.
{"material": "amorphous SiO₂/largely crystalline HfO₂ with an oxide layer of 75% Li and 25% Pb", "family": "dipole layers between amorphous silica and largely crystalline hafnia", "design": {"dopant": "Li", "codopant": "Pb", "share": 25}, "added_cations_1e14_per_cm2": {"Li": 5.44, "Pb": 1.81}, "method": "Learned potentials made this structure. NEP89 quenched the two films, and PET-MAD relaxed them, and then, with every mass set to 25 u, melted the middle of the stack at 5000 K, held it at 3200 K for 4.5 ps, cooled it to 1400 K in 9 ps and then to 100 K, and relaxed it. r²SCAN at 500 eV (PAW, Γ point, dipole correction) then relaxed it for up to 12 steps, towards 0.12 eV/Å. Atoms tagged 0 stayed where the potentials put them, and those tagged 2 moved as one body. The undoped stacks' and crystalline oxides' values were calculated beforehand in the DFT code, with the same PAW files. A threshold shift is the vacuum step of a blank, which is the same stack with a layer of HfO₂, less this stack's.", "check_against_measurements": "This method missed its check: for six elements, differences between mean shifts were 0.32 V off, where 0.25 was allowed and predicting no change gives 0.44. That supports a large change's direction, and not its size. The other quantities are unchecked. No measured shift was compared for Li. No measured shift was compared for Pb.", "limits": "There is no silicon channel, gate metal or fixed charge, and the layer was put at the interface by hand. The potentials have no explicit long-range electrostatics. PET-MAD's energies favour large dipoles more than r²SCAN's do, so it probably exaggerates differences between layers. The slab's free faces can set its gap. The melt's height is fixed by an assumed volume for each oxide, which the added thickness mostly repeats.", "note": "This is one small glass. Its step scatters from glass to glass by 0.6 to 1.2 V, depending on the layer, so only the mean of many is a prediction. A state's shares are as the DFT code divides it among the atoms, and another division would give other shares.", "zero_of_the_shifts": "The blank only adds HfO₂ to HfO₂, which should shift nothing, yet its vacuum step lies 0.26 ± 0.05 V from that of the stack with no layer, for an unknown cause. So the zero of these shifts is unsure by about that much, and those from the blank were mostly more negative than the measured ones.", "threshold_shift_of_all_cells_V": {"mean": -0.996, "standard_error": 0.079, "cells": 126, "mean_from_the_stack_with_no_layer": -0.726}, "r2SCAN": {"vacuum_step_hafnia_less_silica_eV": -0.823, "slab_gap_eV": 3.717, "highest_filled_state_shares": {"Si": 0.05, "O": 0.92, "Hf": 0.0, "Li": 0.02, "Pb": 0.01}, "lowest_empty_state_shares": {"Si": 0.02, "O": 0.38, "Hf": 0.13, "Li": 0.04, "Pb": 0.43}, "threshold_shift_V": -0.573, "largest_force_left_eV_per_angstrom": 0.102, "dopants": {"Li": {"effective_coordination_number": 2.88, "oxygen_bond_angstrom": 1.895, "share_of_its_oxygens_on_Si": 0.71, "share_of_its_oxygens_on_Hf": 0.43}, "Pb": {"effective_coordination_number": 3.87, "oxygen_bond_angstrom": 2.391, "share_of_its_oxygens_on_Si": 0.5, "share_of_its_oxygens_on_Hf": 0.62}}, "Si_O_Si_bridges": 42, "oxygens_on_one_Si": 12, "O_O_bonds": 0}, "structure_from_the_learned_potentials": {"cell_angstrom": [10.5, 10.5, 28.0], "elements": "Si O O Si O O O O O O O O O O Si O O O O Si O Si O Si O O O Si O O Si O Si Si O O O O O Si O O Si Si Si Si Si O O O O O O Si Si O O O Si Si Si Si O O O O O O Si Si O O O O Hf O O Hf Hf O O Hf O O O O O Hf Hf O O Hf Hf O O Hf O O O O O Hf O O O Hf Hf Hf O O Hf O O O Hf O O O O O O O O Hf O Hf Hf Hf Hf O O O O O O O O Hf Hf Hf Hf O O O O O O Li Li Pb Pb Li O O Li Li Li", "tags": "1001111100110100100000001010110110011001000101000001100100111100111110012212212222211111122211212111212122211212122211221122112121112212122211111111111111111", "positions_angstrom": [[5.866, 5.74, 9.869], [6.033, 1.217, 6.347], [3.886, 8.082, 8.662], [3.352, 4.805, 11.678], [9.498, 0.509, 13.056], [0.375, 6.874, 11.862], [10.061, 0.513, 9.759], [7.035, 4.713, 10.434], [4.447, 2.524, 8.073], [1.002, 2.716, 5.31], [3.568, 3.214, 11.828], [8.036, 2.662, 11.872], [8.086, 0.843, 8.032], [1.671, 8.067, 9.96], [3.244, 1.565, 8.603], [6.092, 9.52, 7.879], [4.282, 6.919, 14.863], [9.304, 9.105, 8.081], [6.905, 5.936, 6.075], [1.547, 9.244, 5.914], [5.449, 5.414, 8.326], [9.769, 4.477, 8.542], [0.288, 3.91, 7.442], [2.596, 6.413, 6.036], [2.939, 0.971, 12.815], [10.462, 9.365, 5.634], [7.883, 9.538, 10.223], [6.982, 0.121, 7.049], [4.535, 5.456, 10.782], [1.867, 4.927, 11.063], [2.14, 1.703, 5.924], [9.561, 4.601, 11.657], [3.015, 6.821, 13.812], [4.805, 9.402, 8.85], [7.857, 9.764, 5.98], [9.055, 3.336, 9.419], [2.914, 7.685, 12.362], [8.753, 5.523, 7.852], [1.642, 5.239, 5.438], [2.457, 1.996, 11.694], [5.622, 3.816, 6.174], [9.032, 7.354, 6.018], [8.516, 5.862, 6.288], [10.401, 0.803, 16.207], [4.952, 2.414, 6.522], [10.286, 9.7, 13.639], [9.152, 8.893, 6.446], [4.192, 6.049, 6.017], [2.104, 0.169, 5.372], [2.278, 7.878, 5.332], [9.487, 4.816, 5.427], [2.529, 1.737, 10.038], [0.847, 9.363, 12.359], [5.515, 5.344, 6.69], [2.284, 7.912, 8.414], [5.289, 9.514, 10.365], [2.138, 6.531, 7.592], [2.01, 1.713, 7.561], [8.832, 10.276, 9.118], [1.52, 8.055, 11.608], [0.35, 5.464, 11.075], [8.318, 3.813, 10.819], [3.814, 0.082, 8.44], [1.738, 9.137, 7.517], [0.049, 5.511, 9.502], [1.277, 1.255, 16.885], [6.457, 7.224, 9.98], [0.863, 2.294, 11.97], [6.617, 8.65, 10.836], [0.465, 4.179, 5.852], [3.65, 2.209, 5.575], [6.717, 8.436, 12.371], [7.416, 10.104, 22.624], [2.168, 3.093, 22.641], [7.479, 8.174, 18.531], [2.168, 10.098, 22.629], [4.612, 6.59, 22.69], [5.02, 10.142, 17.504], [6.041, 3.093, 21.15], [9.856, 3.097, 22.687], [7.416, 3.101, 22.617], [0.796, 10.099, 21.157], [9.857, 6.6, 22.681], [1.119, 3.008, 19.107], [0.437, 10.143, 15.104], [8.661, 6.347, 18.648], [4.861, 3.125, 15.085], [9.664, 2.639, 13.222], [5.096, 2.966, 17.038], [2.168, 6.6, 22.64], [4.612, 3.088, 22.685], [0.798, 3.1, 21.166], [1.997, 4.793, 18.541], [6.132, 6.642, 19.001], [10.181, 4.848, 20.872], [10.192, 6.884, 17.367], [2.204, 8.346, 20.678], [1.194, 10.142, 19.073], [8.854, 8.42, 17.198], [9.959, 2.027, 15.247], [7.452, 8.348, 20.672], [7.266, 4.899, 18.533], [10.179, 8.349, 20.866], [0.615, 4.932, 17.087], [2.207, 4.851, 20.684], [8.71, 8.348, 22.254], [3.46, 1.341, 22.263], [7.791, 1.546, 18.365], [6.153, 8.358, 16.962], [7.454, 4.856, 20.668], [9.628, 4.157, 15.789], [4.611, 10.091, 22.688], [9.195, 6.117, 15.732], [9.857, 10.098, 22.68], [8.707, 1.348, 22.252], [7.451, 1.349, 20.666], [3.427, 3.442, 18.031], [3.318, 6.398, 18.056], [10.18, 1.352, 20.868], [4.924, 1.342, 20.866], [6.621, 10.1, 18.934], [3.325, 5.319, 13.206], [4.93, 4.844, 20.875], [3.46, 8.34, 22.263], [8.134, 3.592, 14.465], [4.762, 6.865, 16.78], [8.708, 4.848, 22.255], [2.337, 8.45, 18.546], [6.042, 10.094, 21.155], [3.735, 10.162, 18.986], [6.383, 1.307, 17.015], [0.983, 6.643, 19.087], [2.204, 1.353, 20.678], [4.928, 8.342, 20.872], [6.269, 3.082, 18.979], [7.418, 6.6, 22.634], [3.863, 1.224, 16.94], [0.798, 6.599, 21.163], [6.047, 6.594, 21.16], [3.463, 4.842, 22.268], [2.327, 1.326, 18.55], [3.66, 8.709, 16.904], [1.043, 8.281, 17.11], [0.208, 4.142, 14.132], [9.316, 8.479, 13.905], [8.451, 3.442, 17.617], [5.871, 4.991, 16.974], [1.848, 8.702, 15.569], [0.091, 0.494, 11.434], [6.204, 4.212, 13.672], [2.712, 2.241, 14.71], [8.385, 7.899, 15.39], [9.234, 0.654, 17.341], [1.652, 7.14, 14.554], [0.502, 1.77, 8.954], [7.938, 9.504, 12.991], [10.374, 6.737, 13.996]]}, "structure_after_r2SCAN": {"cell_angstrom": [10.5, 10.5, 28.0], "elements": "Si O O Si O O O O O O O O O O Si O O O O Si O Si O Si O O O Si O O Si O Si Si O O O O O Si O O Si Si Si Si Si O O O O O O Si Si O O O Si Si Si Si O O O O O O Si Si O O O O Hf O O Hf Hf O O Hf O O O O O Hf Hf O O Hf Hf O O Hf O O O O O Hf O O O Hf Hf Hf O O Hf O O O Hf O O O O O O O O Hf O Hf Hf Hf Hf O O O O O O O O Hf Hf Hf Hf O O O O O O Li Li Pb Pb Li O O Li Li Li", "tags": "1001111100110100100000001010110110011001000101000001100100111100111110012212212222211111122211212111212122211212122211221122112121112212122211111111111111111", "positions_angstrom": [[5.957, 5.775, 9.835], [6.033, 1.217, 6.347], [3.886, 8.082, 8.662], [3.454, 4.902, 11.644], [9.714, 0.651, 12.948], [0.473, 6.929, 11.859], [10.118, 0.535, 9.677], [7.133, 4.763, 10.401], [4.447, 2.524, 8.073], [1.002, 2.716, 5.31], [3.599, 3.307, 11.763], [8.136, 2.765, 11.944], [8.086, 0.843, 8.032], [1.685, 8.076, 9.933], [3.244, 1.565, 8.603], [6.092, 9.52, 7.879], [4.573, 7.056, 14.678], [9.304, 9.105, 8.081], [6.905, 5.936, 6.075], [1.547, 9.244, 5.914], [5.449, 5.414, 8.326], [9.769, 4.477, 8.542], [0.288, 3.91, 7.442], [2.596, 6.413, 6.036], [2.806, 1.208, 12.908], [10.462, 9.365, 5.634], [7.93, 9.598, 10.241], [6.982, 0.121, 7.049], [4.669, 5.542, 10.806], [2.004, 5.103, 10.969], [2.14, 1.703, 5.924], [9.657, 4.679, 11.644], [3.218, 6.912, 13.769], [4.805, 9.402, 8.85], [7.857, 9.764, 5.98], [9.105, 3.331, 9.442], [3.034, 7.732, 12.302], [8.753, 5.523, 7.852], [1.642, 5.239, 5.438], [2.457, 2.118, 11.65], [5.622, 3.816, 6.174], [9.032, 7.354, 6.018], [8.516, 5.862, 6.288], [11.039, 1.005, 16.008], [4.952, 2.414, 6.522], [10.522, 9.871, 13.525], [9.152, 8.893, 6.446], [4.192, 6.049, 6.017], [2.104, 0.169, 5.372], [2.278, 7.878, 5.332], [9.487, 4.816, 5.427], [2.619, 1.717, 10.052], [1.033, 9.462, 12.234], [5.515, 5.344, 6.69], [2.284, 7.912, 8.414], [5.319, 9.492, 10.365], [2.138, 6.531, 7.592], [2.01, 1.713, 7.561], [8.865, 10.3, 9.096], [1.627, 8.095, 11.563], [0.449, 5.521, 11.039], [8.396, 3.86, 10.842], [3.814, 0.082, 8.44], [1.738, 9.137, 7.517], [0.081, 5.52, 9.478], [2.018, 1.49, 16.44], [6.553, 7.261, 9.906], [0.863, 2.446, 11.65], [6.676, 8.658, 10.808], [0.465, 4.179, 5.852], [3.65, 2.209, 5.575], [6.841, 8.42, 12.338], [8.292, 10.451, 22.233], [3.044, 3.44, 22.25], [8.371, 8.502, 18.14], [3.044, 10.444, 22.238], [5.487, 6.937, 22.299], [5.866, 10.49, 17.145], [6.916, 3.44, 20.759], [10.731, 3.444, 22.296], [8.291, 3.447, 22.226], [1.671, 10.445, 20.766], [10.733, 6.947, 22.29], [2.003, 3.336, 18.702], [0.821, 10.299, 14.891], [9.546, 6.684, 18.215], [5.596, 3.467, 14.7], [9.899, 2.739, 13.149], [5.912, 3.303, 16.608], [3.044, 6.947, 22.249], [5.487, 3.435, 22.294], [1.673, 3.446, 20.775], [2.827, 5.141, 18.152], [7.003, 6.98, 18.616], [11.056, 5.195, 20.481], [11.108, 7.242, 16.863], [3.08, 8.692, 20.287], [2.034, 10.49, 18.698], [9.744, 8.746, 16.809], [10.376, 2.178, 15.118], [8.328, 8.694, 20.282], [8.128, 5.27, 18.133], [11.055, 8.696, 20.475], [1.454, 5.233, 16.677], [3.083, 5.197, 20.294], [9.586, 8.695, 21.864], [4.336, 1.687, 21.872], [8.558, 1.883, 18.073], [7.061, 8.614, 16.531], [8.33, 5.202, 20.277], [10.359, 4.401, 15.577], [5.487, 10.437, 22.297], [9.808, 6.316, 15.476], [10.733, 10.445, 22.289], [9.583, 1.695, 21.86], [8.327, 1.696, 20.275], [4.263, 3.954, 17.491], [4.198, 6.796, 17.797], [11.055, 1.698, 20.476], [5.8, 1.688, 20.475], [7.435, 10.417, 18.563], [3.433, 5.386, 13.189], [5.805, 5.191, 20.484], [4.336, 8.687, 21.872], [8.714, 3.946, 14.383], [5.536, 7.19, 16.426], [9.583, 5.195, 21.864], [3.23, 8.772, 18.175], [6.917, 10.441, 20.764], [4.576, 10.467, 18.624], [7.217, 1.639, 16.641], [1.813, 6.996, 18.66], [3.08, 1.7, 20.287], [5.804, 8.689, 20.481], [7.082, 3.465, 18.591], [8.293, 6.946, 22.243], [4.678, 1.592, 16.692], [1.674, 6.946, 20.772], [6.922, 6.941, 20.769], [4.339, 5.188, 21.877], [3.108, 1.613, 18.153], [4.574, 9.044, 16.541], [1.933, 8.71, 16.766], [0.825, 4.106, 13.865], [9.536, 8.662, 13.764], [9.326, 3.734, 17.37], [6.745, 5.365, 16.499], [2.417, 9.188, 15.117], [0.226, 0.582, 11.303], [6.883, 4.926, 13.702], [3.152, 2.854, 14.502], [8.752, 8.12, 15.313], [10.057, 0.878, 17.298], [1.88, 7.303, 14.558], [0.485, 1.902, 8.983], [8.155, 9.549, 12.751], [10.543, 7.003, 13.817]]}, "run_times": ["melt and quench of 2 cells with the learned potential PET-MAD, 64 runs (157 atoms): 3,296 to 5,521 s each on 4 vCPUs (AMD EPYC, Intel Xeon).", "r²SCAN relaxation, 126 runs (157 atoms): 100 to 691 s each on 16 vCPUs (AMD EPYC, Intel Xeon).", "HSE06 single point, 4 runs (157 atoms): 333 to 671 s each on 16 vCPUs (AMD EPYC, Intel Xeon)."]}